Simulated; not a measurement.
{"step": "cyclo[CH2CH2CH2CH2CH]* → cyclo[CH2CH2CH2CHCH]* + H*", "face": "ZrSi₂(021)", "about": "Part of a network of reactions for the thermal atomic layer deposition of ZrSi2 on itself. The slab was cut from the crystal at rev-vdW-DF2's lattice (a = 3.698, b = 14.789, c = 3.674 Å), and is 8.9 Å thick, with its lowest 56% of atoms held and Si outermost. In rev-vdW-DF2 it had the lowest surface energy, by only 2.8%, of 36 endings of 9 low-index faces that aren't polar, each in its smallest cell, at chemical potentials midway between those of the film's equilibria with its two neighbouring solids. In rev-vdW-DF2's tests of this slab with Cl, CO and an adatom, a finer k-mesh than the energies' moved an energy of adsorption by up to 0.02 eV (1.3%), a wider cell (where the site was the same) by 0.03 eV (2.3%), and more held layers by 0.10 eV (7.1%), where the percentages are of those energies' mean size. By rev-vdW-DF2's static energies this ending would take up more Si even at the film's Si-poor limit, so a lone fragment here binds to a face that would probably be partly covered.", "method": "Plane-wave PAW DFT in our DFT code. rev-vdW-DF2 made the structures and vibrations, from starts that learned potentials proposed, and r²SCAN+rVV10, optB88-vdW and RPBE are single points on those structures. optB88-vdW is close kin to rev-vdW-DF2, so their agreement shows little, and RPBE has no dispersion, so it binds large fragments too weakly. A star marks what is adsorbed. Each fragment is alone in its cell on a clean face, where a film that grows is crowded and rough. Energies are electronic, with no zero-point energy unless they say so. The slab is Zr18Si36, with its lowest 30 atoms held, in a cell of 0.92 nm² by 27.5 Å, with a dipole correction. Its k-mesh is 2×2 shifted for structures and 3×3 for energies, which are extrapolated from a Gaussian smearing of 0.2 eV. Each energy had a search for lower electronic states. rev-vdW-DF2's also tested for a magnet, and the other methods have spin only where it found one. Wavenumbers are with the slab held still, so by the reduced mass the stretch of a bond to one of its atoms is too low, by up to about half where that atom is much the lighter. Reactants and products are each at their lowest found, and apart, from runs that aren't among those timed here. Atoms count as bonded within 1.22 times the sum of their covalent radii plus 0.1 Å, and hollows of different stacking aren't told apart.", "search": "The learned potential PET-MAD began 18 scans and 40 guesses with the bonds half made, and refined the lowest, which it also tried at 24 other places. Another learned potential climbed from 32 copies of the lowest tops. DFT tried 3 of the lowest paths, and a lower one may exist. Moves between sites and conformers are taken to be faster than the step. One calculator jumped between all these structures, which is the likely cause of any warning on its trajectory's energy.", "known_errors": ["Against 15 barriers of small molecules on Ru, Rh, Ir and NiAl, derived from measurements (three are those of functionals that match molecular beams, one of them RPBE), the mean absolute error was 0.41 eV (46% of the mean size) in rev-vdW-DF2, 0.50 (55%) in r²SCAN+rVV10, 0.35 (39%) in optB88-vdW and 0.16 (18%) in RPBE. On average rev-vdW-DF2 put the 7 from the gas 0.56 eV (77%) too low, the 5 splittings on the surface 0.29 eV (31%) too low and the 3 recombinations 0.28 eV (22%) too high. In rev-vdW-DF2, 29 differences between them of over 0.2 eV (0.87 on average) were 58% off, and 86% had the right sign. So rev-vdW-DF2 missed our pass mark (0.2 eV and 25%, with differences under 50% off and 85% right in sign). RPBE met it. Trends between faces are barely tested. No measured case had a halogen, a precursor or a large ligand, or was on Mo or a silicide.", "A random 162 steps were searched again on PET-MAD alone, about three times as hard and from another seed. In rev-vdW-DF2 its top was over 0.1 eV lower (about 14% of a typical barrier) in 24, and that much higher in 11. Only 10 of the lower ones were converged saddles that lead to the products, and those were at most 0.5 eV lower.", "As a test of the program alone, VASP made r²SCAN+rVV10 single points on the same structures for 1099 steps of smaller fragments without spin. Its barriers differed from our DFT code's by a mean 0.004 eV (0.6% of their mean size), and by at most 0.03."], "outcome": "The top is a saddle that was converged on DFT's forces, with a negative curvature along its mode. DFT relaxations from its two sides gave the structures before and after it. Those could stop at 0.05 eV/Å, so either may be a shelf and no true minimum.", "top_above_the_reactants_eV": {"rev-vdW-DF2": 1.42, "r²SCAN+rVV10": 1.53, "optB88-vdW": 1.46, "RPBE": 1.64, "range": "0.22 eV, 15% of their mean size (0.11 eV without RPBE)"}, "reaction_energy_eV": {"rev-vdW-DF2": 0.07, "r²SCAN+rVV10": 0.0, "optB88-vdW": 0.13, "RPBE": 0.26, "range": "0.26 eV, 226% of their mean size (0.13 eV without RPBE)", "signs": "too near zero to tell"}, "rates": {"about": "By transition-state theory, at kT/h over the highest in free energy of the top and the two sides, with no tunnelling, diffusion or count of equivalent paths. Where two fragments meet, a constant is per site, and is to be multiplied by both coverages. The adsorbate's atoms vibrate harmonically on a rigid slab, with imaginary modes and those under 50 cm⁻¹ raised to that, which understates the entropy of what is loosely bound.", "°C": [200, 300, 400], "forward": {"rev-vdW-DF2_zero_point_change_to_the_top_eV": -0.2, "rev-vdW-DF2_prefactor_over_the_top_at_300_°C_per_s": "1.5e+12", "log10_rate_constant_per_s": {"rev-vdW-DF2": [-0.8, 1.5, 3.1], "r²SCAN+rVV10": [-2.0, 0.5, 2.3], "optB88-vdW": [-1.3, 1.1, 2.8], "RPBE": [-3.2, -0.4, 1.5], "range": [2.4, 1.9, 1.6], "range_without_RPBE": [1.2, 1.0, 0.8]}}, "backward": {"rev-vdW-DF2_zero_point_change_to_the_top_eV": -0.07, "rev-vdW-DF2_prefactor_over_the_top_at_300_°C_per_s": "2.1e+13", "log10_rate_constant_per_s": {"rev-vdW-DF2": [-0.5, 2.0, 3.7], "r²SCAN+rVV10": [-2.4, 0.4, 2.4], "optB88-vdW": [-0.3, 2.1, 3.9], "RPBE": [-0.8, 1.8, 3.5], "range": [2.1, 1.7, 1.5], "range_without_RPBE": [2.1, 1.7, 1.5]}}}, "in_rev-vdW-DF2": {"apart": {"cyclo[CH2CH2CH2CH2CH]*": "C to 1 Si and 1 Zr; H to 1 Zr", "cyclo[CH2CH2CH2CHCH]*": "C to 1 Si (×2)", "H*": "H to 1 Si and 1 Zr"}, "along_the_path": {"before": {"eV_against_the_top_on_the_structures_mesh": -1.26, "parting_C3–H4_Å": 1.12, "bonded": "C to 1 Si; H to 1 Zr"}, "top": {"eV_against_the_top_on_the_structures_mesh": 0.0, "parting_C3–H4_Å": 1.83, "bonded": "C to 1 Si; C to 1 Zr; H to 1 Si and 1 Zr"}, "after": {"eV_against_the_top_on_the_structures_mesh": -0.39, "parting_C3–H4_Å": 2.93, "bonded": "C to 1 Si; C to 1 Si and 1 Zr; H to 1 Si and 2 Zr"}}, "at_the_top": {"bonds_to_the_slab_Å": {"C1–Si(s)": [1.93], "C3–Zr(s)": [2.46], "H4–Si(s)": [1.7], "H4–Zr(s)": [2.06]}, "own_bonds_Å": {"C1–C3": 1.53, "C3–C6": 1.53, "C6–C9": 1.54, "C1–C12": 1.55, "C9–C12": 1.53}, "bader_charge_e": -1.32, "bader_charges_e": {"C1": -0.62, "C3": -0.3, "C6": 0.04, "C9": 0.04, "C12": 0.04}, "work_function_eV": {"clean": 4.95, "with_it": 4.38}, "d_band_centre_of_the_bonded_atoms_when_clean_eV": 1.31, "largest_move_of_a_slab_atom_Å": 0.22, "wavenumbers_cm-1": "461i 61 64 112 173 203 244 312 471 561 669 761 826 845 857 893 900 908 983 991 1037 1048 1135 1151 1179 1219 1235 1268 1275 1279 1283 1413 1426 1440 2842 2847 2891 2902 2935 2978 2986 2991", "structure_Å": "C1 0.00 0.00 1.29; H2 -0.58 -0.91 1.55; C3 -0.91 1.23 1.33; H4 -1.22 2.76 0.36; H5 -1.96 0.97 1.55; C6 -0.31 2.17 2.38; H7 -1.08 2.76 2.91; H8 0.39 2.89 1.91; C9 0.50 1.24 3.30; H10 1.24 1.78 3.90; H11 -0.18 0.70 3.99; C12 1.13 0.25 2.31; H13 1.49 -0.68 2.77; H14 2.00 0.73 1.83; Si(s) 0.55 -0.30 -0.54; Zr(s) -1.80 1.30 -0.96; Si(s) -2.39 3.95 0.01"}}, "run_times": ["a search for a fragment's poses with the learned potential PET-MAD (68 atoms): 509 s on 16 vCPUs (AMD EPYC).", "a search for a step's saddles with the learned potential PET-MAD (68 atoms): 935 s on 16 vCPUs (AMD EPYC).", "rev-vdW-DF2 search for a saddle and its ends in our DFT code, with the learned potential PET-MAD choosing the steps (68 atoms): 663 s on 16 vCPUs (Intel Xeon).", "rev-vdW-DF2 relaxation of a slab in our DFT code (54 atoms): 18 s on 16 vCPUs (AMD EPYC).", "rev-vdW-DF2 single point on a slab in our DFT code, with a search for lower electronic states, 3 runs (54 to 68 atoms): 10 to 330 s each on 16 vCPUs (AMD EPYC, Intel Xeon).", "r²SCAN+rVV10 single point on a slab in our DFT code, with a search for lower electronic states, 2 runs (54 to 68 atoms): 58 to 227 s each on 16 vCPUs (AMD EPYC, Intel Xeon).", "optB88-vdW single point on a slab in our DFT code, with a search for lower electronic states, 2 runs (54 to 68 atoms): 34 to 75 s each on 16 vCPUs (AMD EPYC, Intel Xeon).", "RPBE single point on a slab in our DFT code, with a search for lower electronic states, 2 runs (54 to 68 atoms): 21 to 42 s each on 16 vCPUs (AMD EPYC, Intel Xeon).", "searches for saddles and their ends with a learned potential, and not DFT (68 atoms): 30 s on one shared H100.", "rev-vdW-DF2 force constants of an adsorbate by finite differences in our DFT code, 3 runs (68 atoms): 197 to 235 s each on 16 vCPUs (AMD EPYC)."]}